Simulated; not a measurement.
{"formula": "Pb2MnO4", "space_group": "P-42_1c", "property": "relaxed structure and ground state", "method": {"name": "PBE", "program": "dft", "in_general": "The crystal is relaxed with density functional theory in a plane-wave PAW code, using PBE, a GGA functional, with spin. DFT starts from a learned potential's guess (PET-MAD or PET-OMat) where that lies near the starting structure, and from the starting structure too where the guess goes far. A few collinear magnetic orders are tried wherever a moment survives, and the relaxation keeps the starting symmetry unless such an order lowers it. All this is at 0 K, for perfectly ordered crystals, without zero-point energy, spin–orbit coupling, a Hubbard U or long-range dispersion forces.", "caveats": ["Spin–orbit coupling, which is left out, may narrow this gap. In our tests on 186 insulators with lead, pooled over methods from PBE and r²SCAN to hybrids and G₀W₀, it took 0.3 eV off the gap in the median, and up to 1.4."]}, "values": {"volume_Å3_per_atom": 15.83, "density_g_per_cm3": 7.99, "formation_energy_eV_per_atom": -1.38, "band_gap_eV": 1.41, "least_direct_gap_eV": 1.45, "magnetic_order": "antiferromagnetic", "net_spin_moment_μB_per_formula_unit": 0.0, "largest_atomic_spin_moment_μB": 2.35}, "structure": {"cell": {"a": 13.059, "c": 5.197}, "sites": [["Pb", "8e", 0.0021, 0.3273, 0.2062], ["Pb", "8e", 0.079, 0.1254, 0.7566], ["Mn", "8e", 0.1957, 0.7726, 0.7621], ["O", "8e", 0.0612, 0.7746, 0.8975], ["O", "8e", 0.0873, 0.1867, 0.3416], ["O", "8e", 0.1452, 0.7215, 0.4372], ["O", "8e", 0.1757, 0.2579, 0.9265]], "relaxed_in": "PBE", "starting_structure": "a measured one from the Crystallography Open Database", "before_relaxation": {"space_group": "P-42_1c", "cell": {"a": 12.773, "c": 5.142}, "sites": [["Pb", "8e", 0.007, 0.3308, 0.2039], ["Pb", "8e", 0.0776, 0.1221, 0.7563], ["Mn", "8e", 0.1959, 0.7719, 0.7633], ["O", "8e", 0.055, 0.772, 0.928], ["O", "8e", 0.082, 0.186, 0.38], ["O", "8e", 0.138, 0.713, 0.445], ["O", "8e", 0.165, 0.251, 0.945]]}}, "measured": ["Measured at an unlisted temperature: a = 12.773 Å and c = 5.142 Å (Teichert and Müller-Buschbaum, Zeitschrift für anorganische und allgemeine Chemie, 1991; COD 2002499). The relaxed volume is 5.7% larger. In the measured cell, the relaxed fractional coordinates put every atom within 0.21 Å of its measured place. One Pb atom's 3 nearest O in the measured crystal lie at a mean of 2.22 Å, and in the relaxed one the same atoms lie at a mean of 2.33 Å. One Mn atom's 6 nearest O in the measured crystal lie at a mean of 1.97 Å, and in the relaxed one the same atoms lie at a mean of 1.92 Å. Either the calculation or the measurement may be at fault, since published coordinates are often much less sure than the cell."], "notes_on_the_results": {"notes": ["Relaxed Pb₂MnO₄: space group P-42_1c, 56 atoms in the primitive cell, 15.83 Å³ per atom, 7.99 g/cm³", "Neighbours: Pb1 has 4 O (3 at 2.24 to 2.36 and 1 at 2.84 Å) [PbO₃ trigonal pyramid; 2 more O at 3.26 to 3.34 Å]. Pb2 has 5 O (3 at 2.30 to 2.37 and 2 at 2.76 to 2.81 Å) [2 more O at 3.15 Å]. Mn has 6 O at 1.89 to 1.95 Å [MnO₆ octahedron, angles 80 to 100°]. O1 has 1 Mn at 1.89 Å and 3 Pb (1 at 2.24, 1 at 2.37 and 1 at 2.76 Å). O2 has 1 Mn at 1.91 Å and 2 Pb at 2.26 and 2.30 Å. O3 and O4 have 2 Mn at 1.93 to 1.95 Å (99 to 100° apart) and 2 Pb (1 at 2.32 to 2.36 and 1 at 2.81 to 2.84 Å). The shortest Mn–Mn distance is 2.96 Å, Pb–Mn 3.30 Å and Pb–Pb 3.65 Å.", "DFT ends in this structure both from the starting structure and from a learned potential's guess.", "Formation energy: −1.380 eV per atom, from fcc Pb (space group Fm-3m), α-Mn (space group I-43m, taken as ferrimagnetic, unlike the real metal) and O₂ molecules.", "Magnetism: antiferromagnetic, with no net moment. Spins are opposed in all of the Mn–Mn pairs at 2.96 Å. The spins form alternating (001) layers, 2.6 Å apart. The moments within atomic spheres, whose radii are about 0.4 of each atom's shortest bond and so grow with it, are Mn ±2.35 μB.", "This is the lowest state found from 29 collinear starts. On the structure relaxed from parallel spins, rougher runs with fewer k-points give the states these energies in meV per Mn, by the share of Mn–Mn pairs that are opposed: this order (all at 2.96 Å, all at 6.07 Å and none at 6.56 Å), −12.8; all at 2.96 Å, half at 6.07 Å and half at 6.56 Å, −12.6; 3/4 at 2.96 Å, half at 6.07 Å and 3/4 at 6.56 Å, −10.6; 3/4 at 2.96 Å, 3/4 at 6.07 Å and 1/4 at 6.56 Å, −10.4; parallel, 0. With each relaxed and with the full k-points, this state lies 14.8 meV per Mn below parallel spins. The list leaves out further states, from −10.1 up.", "Band gap (PBE): 1.41 eV, indirect, from Γ to a point near k = (0, 0, 0.37). The least direct gap is 1.45 eV, at a point near k = (0, 0, 0.37). Spin–orbit coupling, which is left out, may narrow this gap. In our tests on 186 insulators with lead, pooled over methods from PBE and r²SCAN to hybrids and G₀W₀, it took 0.3 eV off the gap in the median, and up to 1.4. Here k is in the reciprocal axes of the conventional cell."]}, "run_times": {"this_calculation": ["The learned potential PET-OMat, first guess at the structure, which DFT may not use (56 atoms): 12 s on 4 vCPUs (AMD EPYC).", "PBE single point, 7 runs (56 atoms): from 60 s (8 k-points, spin-polarised, light settings) to 6.0 min (12 k-points, spin-polarised) on 4 vCPUs (Intel Xeon), summing to 20 min.", "PBE single point, 26 runs (spin-polarised): from 15 s (56 atoms, 8 k-points, light settings) to 92 s (56 atoms, 63 k-points) on 16 vCPUs, summing to 13 min.", "PBE relaxation, 4 runs (56 atoms, spin-polarised): from 59 s (12 k-points, 6 steps) to 88 s (24 k-points, 6 steps) on 16 vCPUs, summing to 4.8 min.", "PBE single point with band energies, 3 runs (56 atoms, 63 k-points, spin-polarised): from 89 s (bands at 12 k-points) to 3.6 min (bands at 53 k-points) on 16 vCPUs, summing to 8.0 min.", "Together these used 8.3 vCPU-hours."]}}